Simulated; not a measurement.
{"formula": "C14H28CoNa2O20", "space_group": "P-1", "property": "band gap and magnetic moments under pressure", "method": {"name": "r²SCAN+U+rVV10 (U = 2.3 eV on Co), from cells of slightly less and more volume with the shape and atoms relaxed, at 0 K", "program": "dft", "known_error": "In our tests of r²SCAN on nine mostly stiff crystals without moments, the gap's dE/d ln V was on average 1.0 eV from the measured one and its dE/dP 7 meV per GPa, though a soft crystal's error per GPa can be many times that, and those tests say nothing of a magnet's slopes."}, "notes": ["Its molecules, chains or layers are only weakly bound to one another, so the modulus, and any slope per GPa, is rough.", "The remaining notes are on the crystal's structure and ground state.", "In our tests on oxides, the gap in r²SCAN with a U missed measured ones by 0.5 eV on average, and was about as often too wide as too narrow.", "r²SCAN+U+rVV10 can choose the wrong magnetic order, or give one to a crystal that really has none."], "caution": "Some of these results are doubtful; see the notes after them.", "values": {"gap_slope_with_pressure_meV_per_GPa": -43.2, "gap_slope_with_log_volume_eV": 1.08, "least_direct_gap_slope_with_log_volume_eV": 0.37, "log_moment_slope_with_log_volume": null, "hydrostatic_bulk_modulus_GPa": 24.9}, "structure": {"cell": {"a": 6.968, "b": 8.064, "c": 10.861, "alpha": 71.93, "beta": 75.85, "gamma": 78.42}, "sites": [["Na", "2i", 0.4343, 0.9205, 0.801], ["Co", "1a", 0, 0, 0], ["H", "2i", 0.0382, 0.8347, 0.8188], ["H", "2i", 0.0956, 0.7026, 0.9549], ["H", "2i", 0.1538, 0.1572, 0.3281], ["H", "2i", 0.1773, 0.9826, 0.293], ["H", "2i", 0.173, 0.157, 0.6782], ["H", "2i", 0.1708, 0.0175, 0.6129], ["H", "2i", 0.2397, 0.5991, 0.7218], ["H", "2i", 0.2736, 0.3861, 0.0628], ["H", "2i", 0.3129, 0.1346, 1.004], ["H", "2i", 0.3347, 0.9363, 0.08], ["H", "2i", 0.341, 0.2045, 0.4417], ["H", "2i", 0.3929, 0.7361, 0.4889], ["H", "2i", 0.3727, 0.3573, 0.3063], ["H", "2i", 0.4569, 0.3593, 0.949], ["C", "2i", 0.016, 0.625, 0.1892], ["C", "2i", 0.0338, 0.4819, 0.6702], ["C", "2i", 0.0455, 0.5381, 0.4329], ["C", "2i", 0.1829, 0.5849, 0.6417], ["C", "2i", 0.2105, 0.6317, 0.4082], ["C", "2i", 0.27, 0.661, 0.5107], ["C", "2i", 0.3408, 0.6862, 0.2746], ["O", "2i", 0.0057, 0.2091, 0.8263], ["O", "2i", 0.0601, 0.5516, 0.0984], ["O", "2i", 0.0758, 0.0803, 0.3116], ["O", "2i", 0.1178, 0.8168, 0.8872], ["O", "2i", 0.2611, 0.0916, 0.6188], ["O", "2i", 0.2891, 0.0184, 1.0009], ["O", "2i", 0.3695, 0.23, 0.3455], ["O", "2i", 0.3854, 0.8415, 0.2346], ["O", "2i", 0.3844, 0.3, 0.0369], ["O", "2i", 0.4038, 0.5723, 0.2119]], "relaxed_in": "r²SCAN+U+rVV10 (U = 2.3 eV on Co)", "starting_structure": "a measured one from the Crystallography Open Database"}, "ground_state": {"method": "r²SCAN+U+rVV10", "program": "dft", "energy_above_hull_meV_per_atom": 73, "band_gap_eV": 2.93, "magnetic_order": "ferromagnetic", "kind_of_order_is_decided_in_this_method": false}, "notes_on_the_results": {"notes": ["With 2% less and more volume (steps of 0.02 in ln V), and the shape and atoms relaxed, in the same magnetic order, the pressure changes by +0.53 and −0.46 GPa, which is a bulk modulus of 24.9 GPa. Each 1% of volume changes a by 0.56%, b by 0.35% and c by 0.18%, and the angles too.", "The r²SCAN+U+rVV10 gap changes by −23 meV when squeezed and by +20 meV when stretched, so dE/d ln V is 1.08 eV and dE/dP is −43.2 meV per GPa.", "The least direct gap changes by −8 meV when squeezed and by +7 meV when stretched, so its dE/d ln V is 0.37 eV and its dE/dP is −15.1 meV per GPa.", "The moments are too weak for a slope, at 0.047 μB per atom. From the squeezed cell to the stretched one, the integral of the spin density's size is 0.047, 0.047 and 0.047 μB per atom.", "A slope of under 1 eV in the volume is within the method's error, so even its sign is unsure.", "The remaining notes are on the crystal's structure and ground state.", "The magnetic order is undecided, since the lowest states are too close to rank with confidence."]}, "run_times": {"this_property": ["r²SCAN+U+rVV10 relaxation in a fixed cell, 11 runs (65 atoms, 72 k-points, spin-polarised): from 74 s (1 step) to 7.3 min (7 steps) on 16 vCPUs, summing to 53 min.", "r²SCAN+U+rVV10 single point with band energies, 3 runs (65 atoms, 72 k-points, bands at 80 k-points, spin-polarised): 2.0 to 2.9 min each on 16 vCPUs (Intel Xeon), summing to 7.1 min.", "Together these used 16 vCPU-hours."]}}